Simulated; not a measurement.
{"formula": "Na6MnCl8", "space_group": "Fm-3m", "property": "band gap", "method": {"name": "HSE06, without phonons or spin–orbit coupling", "program": "dft", "known_error": "We have no test on such salts of divalent manganese, and in our tests on ten ionic halides without moments, to which it gave 4 to 6 eV, HSE06 was 1.1 to 2.6 eV narrower than the measured band gap."}, "notes": ["Whether the gap is direct is judged in the zone of the magnetic cell, which is twice as large as the crystal's primitive cell and folds its bands.", "Excitations within a partly filled d shell can absorb light far below this gap.", "The remaining notes are on the crystal's structure and ground state.", "r²SCAN+U can choose the wrong magnetic order, or give one to a crystal that really has none."], "caution": "The crystal's structure or ground state is in some doubt; see the notes after the results.", "structure": {"cell": {"a": 11.17}, "sites": [["Na", "24d", 0, 0.25, 0.25], ["Mn", "4a", 0, 0, 0], ["Cl", "8c", 0.25, 0.25, 0.25], ["Cl", "24e", 0.2299, 0, 0]], "relaxed_in": "r²SCAN+U (U = 1.7 eV on Mn)", "starting_structure": "a measured one from the Crystallography Open Database"}, "values": {"band_gap_eV": 5.44, "gap_type": "direct", "least_direct_gap_eV": 5.44, "sizes_of_the_largest_moments_within_atomic_spheres_μB": {"Mn": 4.53}}, "ground_state": {"method": "r²SCAN+U", "program": "dft", "energy_above_hull_meV_per_atom": 0, "band_gap_eV": 4.85, "magnetic_order": "antiferromagnetic", "kind_of_order_is_decided_in_this_method": false}, "notes_on_the_results": {"notes": ["The remaining notes are on the crystal's structure and ground state.", "The magnetic order is undecided, since the lowest states are too close to rank with confidence. The spins lie 7.9 Å or more apart and hardly couple, so they would be paramagnetic at all but the lowest temperatures.", "The gap depends on the order: in r²SCAN+U and on the same k-points, another state, with a net moment of 5.0 μB per formula unit, has a gap that is 0.13 eV narrower."]}, "run_times": {"this_property": ["HSE06 single point with band energies (30 atoms, 8 k-points, bands at 3 k-points, spin-polarised): 66 s on 16 vCPUs (AMD EPYC)."]}}